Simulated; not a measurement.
{"formula": "SrCa8Mg4", "space_group": "I4/mmm", "property": "magnetic ground state among collinear orders", "method": {"name": "r²SCAN", "program": "dft", "known_error": "On metals with no moment on V to Ni or in an f shell in our tests, it told rightly whether a magnet has a net moment or is an antiferromagnet in 4 of 7, gave moments to 7 of 18 that have no magnetic order, and made weak magnets' moments several times too large. Its competing phases and elements may have used any of our builds. Put on one zero, their energies agreed within 0.13 meV per atom in nine of ten, but about one magnetic run in fifty ended in another state."}, "notes": ["The moments are spins alone, and a site's is that within a sphere whose radius is about 0.4 of its atom's shortest bond.", "A label such as Ca2 counts that element's sites, in the structure's order.", "The polarisation is averaged over about 0.1 eV.", "This is the lowest state found from two collinear starts."], "caution": "Some of these results are doubtful; see the notes after them.", "values": {"magnetic_order": "ferromagnetic", "kind_of_order_is_decided_in_this_method": false, "net_moment_μB_per_formula_unit": 0.5, "magnetisation_T": 0.012, "site_moments_μB": {"Ca2": 0.03}, "spin_polarisation_at_fermi_level_percent": 2}, "structure": {"cell": {"a": 11.97, "c": 6.791}, "sites": [["Sr", "2a", 0, 0, 0], ["Ca", "8i", 0.3438, 0, 0], ["Ca", "8j", 0.2852, 0.5, 0], ["Mg", "8f", 0.25, 0.25, 0.25]], "relaxed_in": "r²SCAN", "starting_structure": "a calculated one from the Alexandria database"}, "ground_state": {"method": "r²SCAN", "program": "dft", "energy_above_hull_meV_per_atom": 49}, "notes_on_the_results": {"notes": ["The magnetic order is undecided, since no order with opposed spins was tried. The values are for parallel spins. DFT often gives a metal weak moments that the real one lacks, so this one's may not be real."]}}